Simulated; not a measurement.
{"formula": "VSe2", "space_group": "P-3m1", "property": "stiffness", "units": {"bulk modulus": "GPa", "isotropic shear modulus": "GPa", "isotropic Young's modulus": "GPa", "elastic constant C₁₁": "GPa", "elastic constant C₁₂": "GPa", "elastic constant C₁₃": "GPa", "elastic constant C₃₃": "GPa", "elastic constant C₄₄": "GPa", "elastic constant C₆₆": "GPa"}, "notes": ["The starting structure is a calculated one from the Materials Project, with 3 atoms in the primitive cell.", "The ground states with a U are in PBE+U (U = 2.4 eV on V).", "Each ground state has the lowest of a few collinear magnetic orders, which needn't be the real crystal's.", "A method without structure_from relaxed the crystal itself. Its time sums all of its runs on this crystal, with any search of magnetic orders. A method with structure_from starts from that ground state, whose runs its time leaves out, and so does one with relaxed_again_from, which then relaxes the crystal by its own method. Runs on elements and free atoms, which many crystals share, are mostly left out too. Machines differ, so like runs' times can differ severalfold. K-points are counted before symmetry."], "notes_on_several_methods": [{"methods": ["AM05", "BLYP", "PBE", "PBE, Hill's mean", "PBE, Reuss's bound, as under hydrostatic pressure", "PBEsol", "PBEsol, Hill's mean", "PBEsol, Reuss's bound, as under hydrostatic pressure", "revPBE", "RPBE", "BEEF-vdW", "BEEF-vdW, Hill's mean", "BEEF-vdW, Reuss's bound, as under hydrostatic pressure", "optB86b-vdW", "optB86b-vdW, Hill's mean", "optB86b-vdW, Reuss's bound, as under hydrostatic pressure", "optB88-vdW", "optB88-vdW, Hill's mean", "optB88-vdW, Reuss's bound, as under hydrostatic pressure", "PBE+D3", "PBE+D3, Hill's mean", "PBE+D3, Reuss's bound, as under hydrostatic pressure", "rev-vdW-DF2", "rev-vdW-DF2, Hill's mean", "rev-vdW-DF2, Reuss's bound, as under hydrostatic pressure", "revPBE+D3", "revPBE+D3, Hill's mean", "revPBE+D3, Reuss's bound, as under hydrostatic pressure", "rVV10", "rVV10, Hill's mean", "rVV10, Reuss's bound, as under hydrostatic pressure", "vdW-DF-cx", "vdW-DF-cx, Hill's mean", "vdW-DF-cx, Reuss's bound, as under hydrostatic pressure", "vdW-DF2", "vdW-DF2, Hill's mean", "vdW-DF2, Reuss's bound, as under hydrostatic pressure", "vdW-DF3-opt2", "vdW-DF3-opt2, Hill's mean", "vdW-DF3-opt2, Reuss's bound, as under hydrostatic pressure", "revTPSS", "revTPSS, Hill's mean", "revTPSS, Reuss's bound, as under hydrostatic pressure", "r²SCAN", "r²SCAN+D3", "r²SCAN+D3, Hill's mean", "r²SCAN+D3, Reuss's bound, as under hydrostatic pressure", "r²SCAN+D4", "r²SCAN+rVV10", "r²SCAN+rVV10, Hill's mean", "r²SCAN+rVV10, Reuss's bound, as under hydrostatic pressure"], "note": "The ground state's runs didn't search the filling of the open d or f shell, so a state of lower energy, perhaps with a gap, may have been missed."}], "caution": "Some of these results are doubtful; see the notes after them.", "calculated": {"the local density approximation": [{"method": "LDA", "program": "our DFT code", "structure_from": "LDA", "calculation": "small strains", "values": {"isotropic shear modulus": 36.4, "isotropic Young's modulus": 88.9, "isotropic Poisson's ratio": 0.221, "elastic constant C₁₁": 174, "elastic constant C₁₂": 37.3, "elastic constant C₁₃": 27.5, "elastic constant C₃₃": 45.3, "elastic constant C₄₄": 23.6, "elastic constant C₆₆": 68.1}, "vCPU_hours": 0.78, "longest_run": "Our DFT code, LDA relaxation in a fixed cell for the elastic constants (3 atoms, 6,877 k-points, 4 steps): 55 s on 16 vCPUs (Intel Xeon)", "time_is_shared_with": ["LDA, Hill's mean", "LDA, Reuss's bound, as under hydrostatic pressure"]}, {"method": "LDA, Hill's mean", "program": "our DFT code", "structure_from": "LDA", "calculation": "small strains", "values": {"bulk modulus": 53.1}, "vCPU_hours": 0.78, "longest_run": "Our DFT code, LDA relaxation in a fixed cell for the elastic constants (3 atoms, 6,877 k-points, 4 steps): 55 s on 16 vCPUs (Intel Xeon)", "time_is_shared_with": ["LDA, Reuss's bound, as under hydrostatic pressure", "LDA"]}, {"method": "LDA, Reuss's bound, as under hydrostatic pressure", "program": "our DFT code", "structure_from": "LDA", "calculation": "small strains", "values": {"bulk modulus": 42.0}, "vCPU_hours": 0.78, "longest_run": "Our DFT code, LDA relaxation in a fixed cell for the elastic constants (3 atoms, 6,877 k-points, 4 steps): 55 s on 16 vCPUs (Intel Xeon)", "time_is_shared_with": ["LDA, Hill's mean", "LDA"]}], "GGAs": [{"method": "AM05", "program": "VASP 6.6.1", "structure_from": "AM05", "calculation": "small strains", "magnetic_order_of_its_ground_state": "ferromagnetic, undecided", "qualified_as": {"elastic constant C₁₁": "from a calculation that gave no moduli", "elastic constant C₁₂": "from a calculation that gave no moduli", "elastic constant C₁₃": "from a calculation that gave no moduli", "elastic constant C₃₃": "from a calculation that gave no moduli", "elastic constant C₄₄": "from a calculation that gave no moduli", "elastic constant C₆₆": "from a calculation that gave no moduli"}, "caution": "Some of these results are doubtful; see the notes after them.", "values": {"elastic constant C₁₁": 108, "elastic constant C₁₂": 17.2, "elastic constant C₁₃": -0.2, "elastic constant C₃₃": -0.6, "elastic constant C₄₄": 0.3, "elastic constant C₆₆": 45.5}, "notes_on_the_results": {"notes": ["Its relaxation moved far from the starting structure, so its bonding may differ from the real crystal's."]}}, {"method": "PBEsol", "program": "our DFT code", "structure_from": "PBEsol", "calculation": "small strains", "magnetic_order_of_its_ground_state": "antiferromagnetic, undecided", "values": {"isotropic shear modulus": 27.2, "isotropic Young's modulus": 65.5, "isotropic Poisson's ratio": 0.206, "elastic constant C₁₁": 144, "elastic constant C₁₂": 28.2, "elastic constant C₁₃": 15.7, "elastic constant C₃₃": 27.9, "elastic constant C₄₄": 14.2, "elastic constant C₆₆": 57.7}, "vCPU_hours": 2.8, "longest_run": "Our DFT code, PBEsol relaxation in a fixed cell for the elastic constants (6 atoms, 2,646 k-points, spin-polarised, 4 steps): 2.9 min on 16 vCPUs (Intel Xeon)", "time_is_shared_with": ["PBEsol, Hill's mean", "PBEsol, Reuss's bound, as under hydrostatic pressure"]}, {"method": "PBEsol, Hill's mean", "program": "our DFT code", "structure_from": "PBEsol", "calculation": "small strains", "magnetic_order_of_its_ground_state": "antiferromagnetic, undecided", "values": {"bulk modulus": 37.2}, "vCPU_hours": 2.8, "longest_run": "Our DFT code, PBEsol relaxation in a fixed cell for the elastic constants (6 atoms, 2,646 k-points, spin-polarised, 4 steps): 2.9 min on 16 vCPUs (Intel Xeon)", "time_is_shared_with": ["PBEsol, Reuss's bound, as under hydrostatic pressure", "PBEsol"]}, {"method": "PBEsol, Reuss's bound, as under hydrostatic pressure", "program": "our DFT code", "structure_from": "PBEsol", "calculation": "small strains", "magnetic_order_of_its_ground_state": "antiferromagnetic, undecided", "values": {"bulk modulus": 26.1}, "vCPU_hours": 2.8, "longest_run": "Our DFT code, PBEsol relaxation in a fixed cell for the elastic constants (6 atoms, 2,646 k-points, spin-polarised, 4 steps): 2.9 min on 16 vCPUs (Intel Xeon)", "time_is_shared_with": ["PBEsol, Hill's mean", "PBEsol"]}, {"method": "revPBE", "program": "our DFT code", "structure_from": "revPBE", "calculation": "small strains", "magnetic_order_of_its_ground_state": "antiferromagnetic, undecided", "qualified_as": {"elastic constant C₁₁": "from a calculation that gave no moduli", "elastic constant C₁₂": "from a calculation that gave no moduli", "elastic constant C₁₃": "from a calculation that gave no moduli", "elastic constant C₃₃": "from a calculation that gave no moduli", "elastic constant C₄₄": "from a calculation that gave no moduli", "elastic constant C₆₆": "from a calculation that gave no moduli"}, "caution": "Some of these results are doubtful; see the notes after them.", "values": {"elastic constant C₁₁": 65.7, "elastic constant C₁₂": 13.6, "elastic constant C₁₃": 0.1, "elastic constant C₃₃": 0.3, "elastic constant C₄₄": 0.0, "elastic constant C₆₆": 29.1}, "details": {"elastic constant C₁₁": "with a, b and c as the axes of 5.88, 3.38 and 9.42 Å of the calculated P2_1/m cell, x along a and y in the plane of a and b", "elastic constant C₁₂": "with a, b and c as the axes of 5.88, 3.38 and 9.42 Å of the calculated P2_1/m cell, x along a and y in the plane of a and b", "elastic constant C₁₃": "with a, b and c as the axes of 5.88, 3.38 and 9.42 Å of the calculated P2_1/m cell, x along a and y in the plane of a and b", "elastic constant C₃₃": "with a, b and c as the axes of 5.88, 3.38 and 9.42 Å of the calculated P2_1/m cell, x along a and y in the plane of a and b", "elastic constant C₄₄": "with a, b and c as the axes of 5.88, 3.38 and 9.42 Å of the calculated P2_1/m cell, x along a and y in the plane of a and b", "elastic constant C₆₆": "with a, b and c as the axes of 5.88, 3.38 and 9.42 Å of the calculated P2_1/m cell, x along a and y in the plane of a and b"}, "vCPU_hours": 9.2, "longest_run": "Our DFT code, revPBE relaxation in a fixed cell for the elastic constants (12 atoms, 480 k-points, spin-polarised, 4 steps): 8.8 min on 16 vCPUs (Intel Xeon)", "notes_on_the_results": {"notes": ["Its relaxed structure has space group P2_1/m.", "Its layers, chains or molecules are all but unbound in this functional, so its volume probably depends on where the relaxation stopped."]}}], "GGAs with dispersion forces": [{"method": "optB86b-vdW", "program": "VASP 6.6.1", "structure_from": "optB86b-vdW", "calculation": "small strains", "magnetic_order_of_its_ground_state": "ferromagnetic, undecided", "values": {"isotropic shear modulus": 28.2, "isotropic Young's modulus": 68.8, "isotropic Poisson's ratio": 0.22, "elastic constant C₁₁": 129, "elastic constant C₁₂": 21.6, "elastic constant C₁₃": 19.4, "elastic constant C₃₃": 41.7, "elastic constant C₄₄": 16.7, "elastic constant C₆₆": 53.5}}, {"method": "optB86b-vdW, Hill's mean", "program": "VASP 6.6.1", "structure_from": "optB86b-vdW", "calculation": "small strains", "magnetic_order_of_its_ground_state": "ferromagnetic, undecided", "values": {"bulk modulus": 41.0}}, {"method": "optB86b-vdW, Reuss's bound, as under hydrostatic pressure", "program": "VASP 6.6.1", "structure_from": "optB86b-vdW", "calculation": "small strains", "magnetic_order_of_its_ground_state": "ferromagnetic, undecided", "values": {"bulk modulus": 35.3}}, {"method": "optB88-vdW", "program": "VASP 6.6.1", "structure_from": "optB88-vdW", "calculation": "small strains", "magnetic_order_of_its_ground_state": "ferromagnetic, undecided", "values": {"isotropic shear modulus": 24.8, "isotropic Young's modulus": 60.9, "isotropic Poisson's ratio": 0.23, "elastic constant C₁₁": 114, "elastic constant C₁₂": 17.0, "elastic constant C₁₃": 18.6, "elastic constant C₃₃": 40.3, "elastic constant C₄₄": 13.8, "elastic constant C₆₆": 48.3}}, {"method": "optB88-vdW, Hill's mean", "program": "VASP 6.6.1", "structure_from": "optB88-vdW", "calculation": "small strains", "magnetic_order_of_its_ground_state": "ferromagnetic, undecided", "values": {"bulk modulus": 37.6}}, {"method": "optB88-vdW, Reuss's bound, as under hydrostatic pressure", "program": "VASP 6.6.1", "structure_from": "optB88-vdW", "calculation": "small strains", "magnetic_order_of_its_ground_state": "ferromagnetic, undecided", "values": {"bulk modulus": 33.4}}, {"method": "PBE+D3", "program": "our DFT code", "structure_from": "PBE+D3", "calculation": "small strains", "magnetic_order_of_its_ground_state": "antiferromagnetic, undecided", "values": {"isotropic shear modulus": 34.2, "isotropic Young's modulus": 82.3, "isotropic Poisson's ratio": 0.203, "elastic constant C₁₁": 142, "elastic constant C₁₂": 24.0, "elastic constant C₁₃": 22.3, "elastic constant C₃₃": 47.7, "elastic constant C₄₄": 24.2, "elastic constant C₆₆": 58.9}, "vCPU_hours": 2.6, "longest_run": "Our DFT code, PBE+D3 relaxation in a fixed cell for the elastic constants (6 atoms, 2,646 k-points, spin-polarised, 5 steps): 3.2 min on 16 vCPUs (Intel Xeon)", "time_is_shared_with": ["PBE+D3, Hill's mean", "PBE+D3, Reuss's bound, as under hydrostatic pressure"]}, {"method": "PBE+D3, Hill's mean", "program": "our DFT code", "structure_from": "PBE+D3", "calculation": "small strains", "magnetic_order_of_its_ground_state": "antiferromagnetic, undecided", "values": {"bulk modulus": 46.2}, "vCPU_hours": 2.6, "longest_run": "Our DFT code, PBE+D3 relaxation in a fixed cell for the elastic constants (6 atoms, 2,646 k-points, spin-polarised, 5 steps): 3.2 min on 16 vCPUs (Intel Xeon)", "time_is_shared_with": ["PBE+D3, Reuss's bound, as under hydrostatic pressure", "PBE+D3"]}, {"method": "PBE+D3, Reuss's bound, as under hydrostatic pressure", "program": "our DFT code", "structure_from": "PBE+D3", "calculation": "small strains", "magnetic_order_of_its_ground_state": "antiferromagnetic, undecided", "values": {"bulk modulus": 40.2}, "vCPU_hours": 2.6, "longest_run": "Our DFT code, PBE+D3 relaxation in a fixed cell for the elastic constants (6 atoms, 2,646 k-points, spin-polarised, 5 steps): 3.2 min on 16 vCPUs (Intel Xeon)", "time_is_shared_with": ["PBE+D3, Hill's mean", "PBE+D3"]}, {"method": "rev-vdW-DF2", "program": "VASP 6.6.1", "structure_from": "rev-vdW-DF2", "calculation": "small strains", "magnetic_order_of_its_ground_state": "ferromagnetic, undecided", "values": {"isotropic shear modulus": 28.5, "isotropic Young's modulus": 69.5, "isotropic Poisson's ratio": 0.219, "elastic constant C₁₁": 129, "elastic constant C₁₂": 21.5, "elastic constant C₁₃": 19.5, "elastic constant C₃₃": 42.4, "elastic constant C₄₄": 17.1, "elastic constant C₆₆": 53.6}}, {"method": "rev-vdW-DF2, Hill's mean", "program": "VASP 6.6.1", "structure_from": "rev-vdW-DF2", "calculation": "small strains", "magnetic_order_of_its_ground_state": "ferromagnetic, undecided", "values": {"bulk modulus": 41.2}}, {"method": "rev-vdW-DF2, Reuss's bound, as under hydrostatic pressure", "program": "VASP 6.6.1", "structure_from": "rev-vdW-DF2", "calculation": "small strains", "magnetic_order_of_its_ground_state": "ferromagnetic, undecided", "values": {"bulk modulus": 35.7}}, {"method": "revPBE+D3", "program": "our DFT code", "structure_from": "revPBE+D3", "calculation": "small strains", "magnetic_order_of_its_ground_state": "antiferromagnetic, undecided", "values": {"isotropic shear modulus": 46.4, "isotropic Young's modulus": 110, "isotropic Poisson's ratio": 0.184, "elastic constant C₁₁": 156, "elastic constant C₁₂": 22.0, "elastic constant C₁₃": 27.8, "elastic constant C₃₃": 77.8, "elastic constant C₄₄": 40.2, "elastic constant C₆₆": 67.2}, "vCPU_hours": 3.0, "longest_run": "Our DFT code, revPBE+D3 relaxation in a fixed cell for the elastic constants (6 atoms, 2,646 k-points, spin-polarised, 4 steps): 3.9 min on 16 vCPUs (Intel Xeon)", "time_is_shared_with": ["revPBE+D3, Hill's mean", "revPBE+D3, Reuss's bound, as under hydrostatic pressure"]}, {"method": "revPBE+D3, Hill's mean", "program": "our DFT code", "structure_from": "revPBE+D3", "calculation": "small strains", "magnetic_order_of_its_ground_state": "antiferromagnetic, undecided", "values": {"bulk modulus": 58.0}, "vCPU_hours": 3.0, "longest_run": "Our DFT code, revPBE+D3 relaxation in a fixed cell for the elastic constants (6 atoms, 2,646 k-points, spin-polarised, 4 steps): 3.9 min on 16 vCPUs (Intel Xeon)", "time_is_shared_with": ["revPBE+D3, Reuss's bound, as under hydrostatic pressure", "revPBE+D3"]}, {"method": "revPBE+D3, Reuss's bound, as under hydrostatic pressure", "program": "our DFT code", "structure_from": "revPBE+D3", "calculation": "small strains", "magnetic_order_of_its_ground_state": "antiferromagnetic, undecided", "values": {"bulk modulus": 55.4}, "vCPU_hours": 3.0, "longest_run": "Our DFT code, revPBE+D3 relaxation in a fixed cell for the elastic constants (6 atoms, 2,646 k-points, spin-polarised, 4 steps): 3.9 min on 16 vCPUs (Intel Xeon)", "time_is_shared_with": ["revPBE+D3, Hill's mean", "revPBE+D3"]}, {"method": "rVV10", "program": "VASP 6.6.1", "structure_from": "rVV10", "calculation": "small strains", "magnetic_order_of_its_ground_state": "ferromagnetic, undecided", "values": {"isotropic shear modulus": 23.0, "isotropic Young's modulus": 57.2, "isotropic Poisson's ratio": 0.243, "elastic constant C₁₁": 96.3, "elastic constant C₁₂": 11.1, "elastic constant C₁₃": 21.4, "elastic constant C₃₃": 46.8, "elastic constant C₄₄": 13.9, "elastic constant C₆₆": 42.6}}, {"method": "rVV10, Hill's mean", "program": "VASP 6.6.1", "structure_from": "rVV10", "calculation": "small strains", "magnetic_order_of_its_ground_state": "ferromagnetic, undecided", "values": {"bulk modulus": 37.1}}, {"method": "rVV10, Reuss's bound, as under hydrostatic pressure", "program": "VASP 6.6.1", "structure_from": "rVV10", "calculation": "small strains", "magnetic_order_of_its_ground_state": "ferromagnetic, undecided", "values": {"bulk modulus": 35.6}}, {"method": "vdW-DF-cx", "program": "VASP 6.6.1", "structure_from": "vdW-DF-cx", "calculation": "small strains", "magnetic_order_of_its_ground_state": "antiferromagnetic, undecided", "values": {"isotropic shear modulus": 31.7, "isotropic Young's modulus": 76.8, "isotropic Poisson's ratio": 0.212, "elastic constant C₁₁": 141, "elastic constant C₁₂": 25.7, "elastic constant C₁₃": 20.8, "elastic constant C₃₃": 43.7, "elastic constant C₄₄": 20.2, "elastic constant C₆₆": 57.8}}, {"method": "vdW-DF-cx, Hill's mean", "program": "VASP 6.6.1", "structure_from": "vdW-DF-cx", "calculation": "small strains", "magnetic_order_of_its_ground_state": "antiferromagnetic, undecided", "values": {"bulk modulus": 44.4}}, {"method": "vdW-DF-cx, Reuss's bound, as under hydrostatic pressure", "program": "VASP 6.6.1", "structure_from": "vdW-DF-cx", "calculation": "small strains", "magnetic_order_of_its_ground_state": "antiferromagnetic, undecided", "values": {"bulk modulus": 37.6}}, {"method": "vdW-DF2", "program": "VASP 6.6.1", "structure_from": "vdW-DF2", "calculation": "small strains", "magnetic_order_of_its_ground_state": "ferromagnetic, undecided", "values": {"isotropic shear modulus": 14.2, "isotropic Young's modulus": 37.0, "isotropic Poisson's ratio": 0.303, "elastic constant C₁₁": 83.5, "elastic constant C₁₂": 37.1, "elastic constant C₁₃": 13.2, "elastic constant C₃₃": 31.4, "elastic constant C₄₄": 7.5, "elastic constant C₆₆": 23.2}}, {"method": "vdW-DF2, Hill's mean", "program": "VASP 6.6.1", "structure_from": "vdW-DF2", "calculation": "small strains", "magnetic_order_of_its_ground_state": "ferromagnetic, undecided", "values": {"bulk modulus": 31.3}}, {"method": "vdW-DF2, Reuss's bound, as under hydrostatic pressure", "program": "VASP 6.6.1", "structure_from": "vdW-DF2", "calculation": "small strains", "magnetic_order_of_its_ground_state": "ferromagnetic, undecided", "values": {"bulk modulus": 26.3}}, {"method": "vdW-DF3-opt2", "program": "VASP 6.6.1", "structure_from": "vdW-DF3-opt2", "calculation": "small strains", "magnetic_order_of_its_ground_state": "ferromagnetic, undecided", "values": {"isotropic shear modulus": 30.1, "isotropic Young's modulus": 73.4, "isotropic Poisson's ratio": 0.219, "elastic constant C₁₁": 132, "elastic constant C₁₂": 22.3, "elastic constant C₁₃": 21.2, "elastic constant C₃₃": 45.6, "elastic constant C₄₄": 19.0, "elastic constant C₆₆": 54.9}}, {"method": "vdW-DF3-opt2, Hill's mean", "program": "VASP 6.6.1", "structure_from": "vdW-DF3-opt2", "calculation": "small strains", "magnetic_order_of_its_ground_state": "ferromagnetic, undecided", "values": {"bulk modulus": 43.5}}, {"method": "vdW-DF3-opt2, Reuss's bound, as under hydrostatic pressure", "program": "VASP 6.6.1", "structure_from": "vdW-DF3-opt2", "calculation": "small strains", "magnetic_order_of_its_ground_state": "ferromagnetic, undecided", "values": {"bulk modulus": 38.2}}], "meta-GGAs": [{"method": "revTPSS", "program": "VASP 6.6.1", "structure_from": "revTPSS", "calculation": "small strains", "magnetic_order_of_its_ground_state": "ferromagnetic, undecided", "values": {"isotropic shear modulus": 22.8, "isotropic Young's modulus": 53.9, "isotropic Poisson's ratio": 0.18, "elastic constant C₁₁": 118, "elastic constant C₁₂": 14.5, "elastic constant C₁₃": 11.5, "elastic constant C₃₃": 20.7, "elastic constant C₄₄": 11.5, "elastic constant C₆₆": 51.5}}, {"method": "revTPSS, Hill's mean", "program": "VASP 6.6.1", "structure_from": "revTPSS", "calculation": "small strains", "magnetic_order_of_its_ground_state": "ferromagnetic, undecided", "values": {"bulk modulus": 28.1}}, {"method": "revTPSS, Reuss's bound, as under hydrostatic pressure", "program": "VASP 6.6.1", "structure_from": "revTPSS", "calculation": "small strains", "magnetic_order_of_its_ground_state": "ferromagnetic, undecided", "values": {"bulk modulus": 19.4}}], "functionals with a Hubbard U": [{"method": "PBE+U", "program": "our DFT code", "structure_from": "PBE+U", "calculation": "small strains", "magnetic_order_of_its_ground_state": "ferromagnetic, undecided", "qualified_as": {"elastic constant C₁₁": "in the listed cell's axes, as a mean over any domains of the calculated C2/m structure", "elastic constant C₁₂": "in the listed cell's axes, as a mean over any domains of the calculated C2/m structure", "elastic constant C₁₃": "in the listed cell's axes, as a mean over any domains of the calculated C2/m structure", "elastic constant C₃₃": "in the listed cell's axes, as a mean over any domains of the calculated C2/m structure", "elastic constant C₄₄": "in the listed cell's axes, as a mean over any domains of the calculated C2/m structure", "elastic constant C₆₆": "in the listed cell's axes, as a mean over any domains of the calculated C2/m structure"}, "values": {"isotropic shear modulus": 7.42, "isotropic Young's modulus": 18.7, "isotropic Poisson's ratio": 0.26, "elastic constant C₁₁": 72.9, "elastic constant C₁₂": 26.6, "elastic constant C₁₃": 1.55, "elastic constant C₃₃": 2.9, "elastic constant C₄₄": 0.95, "elastic constant C₆₆": 23.2}, "vCPU_hours": 9.9, "longest_run": "Our DFT code, PBE+U relaxation in a fixed cell for the elastic constants (3 atoms, 5,324 k-points, spin-polarised, 5 steps): 5.6 min on 16 vCPUs (Intel Xeon)", "time_is_shared_with": ["PBE+U, Hill's mean", "PBE+U, Reuss's bound, as under hydrostatic pressure"]}, {"method": "PBE+U, Hill's mean", "program": "our DFT code", "structure_from": "PBE+U", "calculation": "small strains", "magnetic_order_of_its_ground_state": "ferromagnetic, undecided", "values": {"bulk modulus": 13.0}, "vCPU_hours": 9.9, "longest_run": "Our DFT code, PBE+U relaxation in a fixed cell for the elastic constants (3 atoms, 5,324 k-points, spin-polarised, 5 steps): 5.6 min on 16 vCPUs (Intel Xeon)", "time_is_shared_with": ["PBE+U, Reuss's bound, as under hydrostatic pressure", "PBE+U"]}, {"method": "PBE+U, Reuss's bound, as under hydrostatic pressure", "program": "our DFT code", "structure_from": "PBE+U", "calculation": "small strains", "magnetic_order_of_its_ground_state": "ferromagnetic, undecided", "values": {"bulk modulus": 2.77}, "vCPU_hours": 9.9, "longest_run": "Our DFT code, PBE+U relaxation in a fixed cell for the elastic constants (3 atoms, 5,324 k-points, spin-polarised, 5 steps): 5.6 min on 16 vCPUs (Intel Xeon)", "time_is_shared_with": ["PBE+U, Hill's mean", "PBE+U"]}], "hybrid functionals": [{"method": "HSE06+D3", "program": "our DFT code", "structure_from": "HSE06+D3", "calculation": "small strains in HSE06", "magnetic_order_of_its_ground_state": "antiferromagnetic", "qualified_as": {"elastic constant C₁₁": "in the listed cell's axes, as a mean over any domains of the calculated C2/m structure", "elastic constant C₁₂": "in the listed cell's axes, as a mean over any domains of the calculated C2/m structure", "elastic constant C₁₃": "in the listed cell's axes, as a mean over any domains of the calculated C2/m structure", "elastic constant C₃₃": "in the listed cell's axes, as a mean over any domains of the calculated C2/m structure", "elastic constant C₄₄": "in the listed cell's axes, as a mean over any domains of the calculated C2/m structure", "elastic constant C₆₆": "in the listed cell's axes, as a mean over any domains of the calculated C2/m structure"}, "notes": ["Those differ slightly, which adds to the error of any difference between the runs, and can by itself fail a check."], "caution": "Some of these results are doubtful; see the notes after them.", "values": {"isotropic shear modulus": 34.6, "isotropic Young's modulus": 84.9, "isotropic Poisson's ratio": 0.227, "elastic constant C₁₁": 137, "elastic constant C₁₂": 40.5, "elastic constant C₁₃": 27.9, "elastic constant C₃₃": 53.2, "elastic constant C₄₄": 32.9, "elastic constant C₆₆": 48.4}, "vCPU_hours": 38, "longest_run": "Our DFT code, HSE06+D3 single point for the elastic constants (6 atoms, 200 k-points, spin-polarised): 13 min on 16 vCPUs (Intel Xeon)", "time_is_shared_with": ["HSE06+D3, Hill's mean", "HSE06+D3, Reuss's bound, as under hydrostatic pressure"], "notes_on_the_results": {"notes": ["Our DFT code strained the relaxed crystal in HSE06+D3. Its largest moment is 1.35 μB. Its stresses are corrected for a coarse k-mesh by runs of r²SCAN+rVV10.", "r²SCAN has next to no gap there, so that correction is rough.", "With 200 k-points on the coarse mesh in place of 128, the bulk and shear moduli are 51.4 and 34.8 GPa, and single strains' stiffnesses move by up to 5%."]}}, {"method": "HSE06+D3, Hill's mean", "program": "our DFT code", "structure_from": "HSE06+D3", "calculation": "small strains in HSE06", "magnetic_order_of_its_ground_state": "antiferromagnetic", "notes": ["Those differ slightly, which adds to the error of any difference between the runs, and can by itself fail a check."], "caution": "Some of these results are doubtful; see the notes after them.", "values": {"bulk modulus": 51.7}, "vCPU_hours": 38, "longest_run": "Our DFT code, HSE06+D3 single point for the elastic constants (6 atoms, 200 k-points, spin-polarised): 13 min on 16 vCPUs (Intel Xeon)", "time_is_shared_with": ["HSE06+D3, Reuss's bound, as under hydrostatic pressure", "HSE06+D3"], "notes_on_the_results": {"notes": ["Our DFT code strained the relaxed crystal in HSE06+D3. Its largest moment is 1.35 μB. Its stresses are corrected for a coarse k-mesh by runs of r²SCAN+rVV10.", "r²SCAN has next to no gap there, so that correction is rough.", "With 200 k-points on the coarse mesh in place of 128, the bulk and shear moduli are 51.4 and 34.8 GPa, and single strains' stiffnesses move by up to 5%."]}}, {"method": "HSE06+D3, Reuss's bound, as under hydrostatic pressure", "program": "our DFT code", "structure_from": "HSE06+D3", "calculation": "small strains in HSE06", "magnetic_order_of_its_ground_state": "antiferromagnetic", "notes": ["Those differ slightly, which adds to the error of any difference between the runs, and can by itself fail a check."], "caution": "Some of these results are doubtful; see the notes after them.", "values": {"bulk modulus": 45.6}, "vCPU_hours": 38, "longest_run": "Our DFT code, HSE06+D3 single point for the elastic constants (6 atoms, 200 k-points, spin-polarised): 13 min on 16 vCPUs (Intel Xeon)", "time_is_shared_with": ["HSE06+D3, Hill's mean", "HSE06+D3"], "notes_on_the_results": {"notes": ["Our DFT code strained the relaxed crystal in HSE06+D3. Its largest moment is 1.35 μB. Its stresses are corrected for a coarse k-mesh by runs of r²SCAN+rVV10.", "r²SCAN has next to no gap there, so that correction is rough.", "With 200 k-points on the coarse mesh in place of 128, the bulk and shear moduli are 51.4 and 34.8 GPa, and single strains' stiffnesses move by up to 5%."]}}, {"method": "PBE0", "program": "our DFT code", "structure_from": "PBE0", "calculation": "small strains in a hybrid", "magnetic_order_of_its_ground_state": "ferromagnetic, undecided", "notes": ["Our DFT code strained the relaxed crystal in PBE0. Its stresses aren't corrected for its coarse k-mesh, since r²SCAN may not hold this insulator's state."], "values": {"isotropic shear modulus": 12.7, "isotropic Young's modulus": 29.9, "isotropic Poisson's ratio": 0.175, "elastic constant C₁₁": 105, "elastic constant C₁₂": 18.0, "elastic constant C₁₃": 1.0, "elastic constant C₃₃": 2.5, "elastic constant C₄₄": 1.9, "elastic constant C₆₆": 43.7}, "vCPU_hours": 1.1, "longest_run": "Our DFT code, PBE0 relaxation in a fixed cell for the elastic constants (3 atoms, 405 k-points, spin-polarised, 3 steps): 89 s on 16 vCPUs (Intel Xeon)", "time_is_shared_with": ["PBE0, Hill's mean", "PBE0, Reuss's bound, as under hydrostatic pressure"]}, {"method": "PBE0, Hill's mean", "program": "our DFT code", "structure_from": "PBE0", "calculation": "small strains in a hybrid", "magnetic_order_of_its_ground_state": "ferromagnetic, undecided", "notes": ["Our DFT code strained the relaxed crystal in PBE0. Its stresses aren't corrected for its coarse k-mesh, since r²SCAN may not hold this insulator's state."], "values": {"bulk modulus": 15.3}, "vCPU_hours": 1.1, "longest_run": "Our DFT code, PBE0 relaxation in a fixed cell for the elastic constants (3 atoms, 405 k-points, spin-polarised, 3 steps): 89 s on 16 vCPUs (Intel Xeon)", "time_is_shared_with": ["PBE0, Reuss's bound, as under hydrostatic pressure", "PBE0"]}, {"method": "PBE0, Reuss's bound, as under hydrostatic pressure", "program": "our DFT code", "structure_from": "PBE0", "calculation": "small strains in a hybrid", "magnetic_order_of_its_ground_state": "ferromagnetic, undecided", "notes": ["Our DFT code strained the relaxed crystal in PBE0. Its stresses aren't corrected for its coarse k-mesh, since r²SCAN may not hold this insulator's state."], "values": {"bulk modulus": 2.46}, "vCPU_hours": 1.1, "longest_run": "Our DFT code, PBE0 relaxation in a fixed cell for the elastic constants (3 atoms, 405 k-points, spin-polarised, 3 steps): 89 s on 16 vCPUs (Intel Xeon)", "time_is_shared_with": ["PBE0, Hill's mean", "PBE0"]}]}, "without_a_value": [{"methods": ["AFQMC on the volume"], "why": "Our set-up doesn't run it: As it's set up here, AFQMC walks closed shells at one k-point, so it takes only an insulator without moments, and this crystal isn't one."}, {"methods": ["small strains, on LAK in VASP"], "why": "It ran, and gave no value of this that we count. Its report says: Stiffness: no reliable result. The different strains' stresses disagree too much to give reliable elastic constants."}, {"methods": ["small strains, on r²SCAN in VASP"], "why": "It ran, and gave no value of this that we count. Its report says: Stiffness: no reliable result. A strained cell lies 0.9 meV per atom lower than it would if its stress were linear in the strain, so the stresses give no reliable elastic constants. That can happen where a strain lets an open shell's orbitals or spins settle into another state, or where the crystal is near an instability."}, {"methods": ["small strains in a hybrid, on HSEsol in our DFT code"], "why": "It ran, and gave no value of this that we count. Its report says: There are no reliable elastic constants in HSEsol. The different strains' stresses disagree too much to give reliable elastic constants."}, {"methods": ["small strains in a hybrid, on B3LYP in our DFT code"], "why": "It wasn't run, since the ground state that it starts from stopped without a result."}, {"methods": ["small strains in a hybrid, on r²SCANh in our DFT code"], "why": "It ran, and gave no value of this that we count. Its report says: There are no reliable elastic constants in r²SCANh. The different strains' stresses disagree too much to give reliable elastic constants."}, {"methods": ["small strains in a hybrid, on r²SCAN0 in our DFT code"], "why": "It gave no result. The electrons did not reach self-consistency."}, {"methods": ["quasi-harmonic phonons (functional: r2SCAN)"], "why": "It ran, and gave no value of this that we count."}, {"methods": ["quasi-harmonic phonons (functional: PBEsol)"], "why": "Our set-up doesn't run it: A crystal of layers, chains or molecules needs r2SCAN for its expansion, since that comes with the dispersion that holds them together."}, {"methods": ["quasi-harmonic phonons in a learned potential (potential: PET-MAD)", "quasi-harmonic phonons in a learned potential (potential: PET-OMAD)", "quasi-harmonic phonons in a learned potential (potential: PET-OMat)"], "why": "Our set-up doesn't run it: These potentials have no dispersion, so they give no expansion for a crystal of layers, chains or molecules."}, {"methods": ["small strains, on SCAN in VASP"], "why": "It ran, and gave no value of this that we count. Its report says: Stiffness: no reliable result. A strained cell lies 2.0 meV per atom lower than it would if its stress were linear in the strain, so the stresses give no reliable elastic constants. That can happen where a strain lets an open shell's orbitals or spins settle into another state, or where the crystal is near an instability."}, {"methods": ["the RPA on the bulk modulus"], "why": "Our set-up doesn't run it: As it's set up here, it takes no magnet with little or no gap. In our tests two programs' moduli differed by 10% for Ni and for FePt, and by 20% for Fe. That goes by its ground state in r²SCAN, and not by the real crystal."}, {"methods": ["small strains, on MS2 in VASP", "small strains, on OFR2 in VASP"], "why": "It ran, and gave no value of this that we count. Its report says: Stiffness: no result. A strained cell's calculation didn't finish."}], "notes_on_the_results": {"notes_on_several_methods": [{"methods": ["r²SCAN+D3", "r²SCAN+D3, Hill's mean", "r²SCAN+D3, Reuss's bound, as under hydrostatic pressure", "r²SCAN+rVV10", "r²SCAN+rVV10, Hill's mean", "r²SCAN+rVV10, Reuss's bound, as under hydrostatic pressure"], "note": "The constants are rough, as the different strains' results disagree by up to 5 GPa."}, {"methods": ["PBE+U", "PBE+U, Hill's mean", "PBE+U, Reuss's bound, as under hydrostatic pressure", "HSE06+D3", "HSE06+D3, Hill's mean", "HSE06+D3, Reuss's bound, as under hydrostatic pressure"], "note": "Its relaxed structure has space group C2/m."}]}}